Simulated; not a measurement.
{"formula": "Ni3Cu", "space_group": "Pnma", "property": "plasma frequency and Fermi velocity", "method": {"name": "r²SCAN", "program": "The DFT code and BoltzTraP2 26.3.1", "known_error": "In our tests on 28 metals, its plasma frequencies missed the measured ones by 13% in the median and were mostly too high, most of all in the magnets Fe and FeSn, at 1.7 and 2.6 times the measured."}, "notes": ["BoltzTraP2 interpolated the bands from 3808 irreducible k-points. The sums over the Fermi surface are at 300 K, without spin–orbit coupling. The plasma frequency is Drude's, unscreened. All electrons are taken to have one mean free path λ, which isn't calculated. Correlations that make electrons heavier are left out.", "These are the figures of the magnetic order that is given, and can change much with that order.", "The remaining notes are on the crystal's structure and ground state.", "r²SCAN can give a metal moments that are too large, or that the real one lacks, and can choose the wrong order."], "caution": "The crystal's structure or ground state is in some doubt; see the notes after the results.", "values": {"plasma_frequency_eV": 5.17, "rms_fermi_velocity_1e5_m_per_s": 3.38, "resistivity_times_mean_free_path_1e-16_ohm_m2": 9.61, "lowest_plasma_frequency_eV": 4.91, "highest_plasma_frequency_eV": 5.33, "resistivity_times_mean_free_path_along_best_axis_1e-16_ohm_m2": 8.94, "resistivity_times_mean_free_path_along_worst_axis_1e-16_ohm_m2": 10.6, "spin_polarisation_of_current_percent": 75}, "structure": {"cell": {"a": 4.269, "b": 8.121, "c": 4.949}, "sites": [["Ni", "4c", 0.0841, 0.25, 0.1324], ["Ni", "8d", 0.2465, 0.5017, 0.8769], ["Cu", "4c", 0.0825, 0.25, 0.6279]], "relaxed_in": "r²SCAN", "starting_structure": "a calculated one from the Alexandria database"}, "ground_state": {"method": "r²SCAN", "program": "dft", "energy_above_hull_meV_per_atom": 57, "magnetic_order": "ferromagnetic"}, "notes_on_the_results": {"notes": ["The plasma frequency is 5.33 eV along a, 5.28 along c and 4.91 along b, with a root mean square of 5.17.", "The resistivity times λ is 8.94 × 10⁻¹⁶ Ω m² along a, 9.46 along c and 10.6 along b, with a harmonic mean of 9.61.", "The mean plasma frequency is 4.84 eV for the majority spin and 1.83 eV for the minority spin, which add in squares. In these sums the two spins have 0.16 and 0.80 states per eV and atom, with root-mean-square velocities of 7.80 and 1.31 × 10⁵ m/s. With one relaxation time, the current's spin polarisation is 75%, in favour of the majority spin.", "The remaining notes are on the crystal's structure and ground state.", "Another structure of this formula, one from Alexandria in space group R-3m, lies 31 meV per atom below the crystal."]}, "run_times": {"this_property": ["r²SCAN single point with band energies, 35 runs (16 atoms, 480 k-points, spin-polarised): from 36 s (bands at 230 k-points) to 2.7 min (bands at 238 k-points) on 16 vCPUs, summing to 43 min.", "BoltzTraP2, band interpolation and Boltzmann transport, 4 runs (16 atoms): from 24 s (32 bands, 90 irreducible k-points) to 46 s (33 bands, 1,380 irreducible k-points) on 4 vCPUs (AMD EPYC), summing to 2.1 min.", "BoltzTraP2, band interpolation and Boltzmann transport (16 atoms, 33 bands, 3,808 irreducible k-points): 91 s on 32 vCPUs (AMD EPYC).", "Together these used 12 vCPU-hours."]}}